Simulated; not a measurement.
{"formula": "Rb4CrBr6", "space_group": "P4/mnc", "property": "electric field gradients and quadrupole couplings", "method": {"name": "r²SCAN+U+rVV10 (U = 1 eV on Cr)", "program": "dft", "known_error": "In our tests on 74 crystals, none a known magnet or with a U, 83 quadrupole couplings lay typically 10% from the measured ones, but small ones can be far off, and in four salts with nearly degenerate d orbitals Fe's Mössbauer splittings were mostly 1.6 to 3 times too large."}, "notes": ["The gradients are for atoms at rest. Vzz is the tensor's principal value of largest size. A coupling is the size of eQVzz/h, for the isotope's tabulated quadrupole moment Q (Stone, IAEA, INDC(NDS)-0833, 2021). A site's number counts its element's sites in the structure's order.", "The gradients are those of the magnetic state, whose order, uneven filling of the orbitals or slight distortion can give a site a gradient or an asymmetry that the structure's symmetry forbids. Where it makes a site's atoms differ, the largest is given. An NQR line leaves out the hyperfine field of that order, which would split it.", "The remaining notes are on the crystal's structure and ground state.", "In our tests on five chlorides and bromides, the gap in r²SCAN with a U was up to 1.5 eV too narrow.", "r²SCAN+U+rVV10 can choose the wrong magnetic order, or give one to a crystal that really has none."], "caution": "The crystal's structure or ground state is in some doubt; see the notes after the results.", "values": {"sites": {"Rb": {"Vzz_1e21_V_per_m2": -4.29, "asymmetry": 0.21, "isotope": "87Rb", "quadrupole_coupling_size_MHz": 13.8, "highest_NQR_line_MHz": 6.97}, "Cr": {"Vzz_1e21_V_per_m2": 7.45, "asymmetry": 0.0, "isotope": "53Cr", "quadrupole_coupling_size_MHz": 27.0, "highest_NQR_line_MHz": 13.5}, "Br1": {"Vzz_1e21_V_per_m2": 17.3, "asymmetry": 0.0, "Vzz_axis": "along c (towards a neighbouring Cr)", "isotope": "79Br", "quadrupole_coupling_size_MHz": 129, "highest_NQR_line_MHz": 64.4}, "Br2": {"Vzz_1e21_V_per_m2": 10.5, "asymmetry": 0.13, "Vzz_axis": "at right angles to c (towards a neighbouring Cr)", "isotope": "79Br", "quadrupole_coupling_size_MHz": 78.2, "highest_NQR_line_MHz": 39.2}}}, "structure": {"cell": {"a": 8.961, "c": 9.294}, "sites": [["Rb", "8g", 0.1527, 0.6527, 0.25], ["Cr", "2a", 0, 0, 0], ["Br", "4e", 0, 0, 0.2728], ["Br", "8h", 0.1151, 0.2982, 0]], "relaxed_in": "r²SCAN+U+rVV10 (U = 1 eV on Cr)", "starting_structure": "a calculated one from the Alexandria database"}, "ground_state": {"method": "r²SCAN+U+rVV10", "program": "dft", "energy_above_hull_meV_per_atom": 17, "magnetic_order": "ferromagnetic", "kind_of_order_is_decided_in_this_method": false}, "notes_on_the_results": {"notes": ["By Löwdin's projections, Br1's p orbital along the axis of Vzz holds 1.77 electrons, and the two across it 1.93 each on average; Br2's p orbital along the axis of Vzz holds 1.86 electrons, and the two across it 1.93 each on average. These counts move charge from anions to cations, so they compare only between sites with like neighbours, and to about 0.03 electron. In our tests an imbalance of under 0.2 electron followed the gradient poorly.", "The remaining notes are on the crystal's structure and ground state.", "The magnetic order is undecided, since the lowest states are too close to rank with confidence. The spins lie 7.9 Å or more apart and hardly couple, so they would be paramagnetic at all but the lowest temperatures.", "The gap depends on the order: in r²SCAN+U+rVV10 and on the same k-points, another state, with opposed spins and no net moment, has a gap that is 0.09 eV wider.", "The electrons with a U may settle in several states, and this is the lowest that a search found in this cell."]}, "run_times": {"this_property": ["r²SCAN+U+rVV10 single point with electric field gradients (22 atoms, 54 k-points, spin-polarised): 51 s on 16 vCPUs (Intel Xeon).", "r²SCAN+U+rVV10 single point (22 atoms, 54 k-points, spin-polarised): 33 s on 16 vCPUs (Intel Xeon).", "Together these used 22 vCPU-minutes."]}}